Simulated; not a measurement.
{"formula": "CsTlSnSe2", "space_group": "C2/m", "property": "band gap", "method": {"name": "HSE06, without phonons or spin–orbit coupling, but for the values that name the coupling", "program": "dft", "known_error": "In our tests on 150 semiconductors to which it gave 1 to 4 eV, HSE06 missed the measured gap by 0.3 eV on average, and was up to about 1 eV too narrow in ionic ones."}, "notes": ["HSE06's band edges were sought on its k-mesh, at points where the ground state's bands lie at or near their edges, and where its own levels pointed to a narrower gap. So a place that symmetry doesn't fix is usually taken from those bands, and is only rough.", "The change that spin–orbit coupling makes to the gap is from HSE06 made self-consistent with it.", "Coordinates of k are in the reciprocal axes of the conventional cell."], "caution": "The crystal's structure or ground state is in some doubt; see the notes after the results.", "values": {"band_gap_eV": 1.17, "gap_type": "indirect", "valence_top_at": "near k = (0.05, 0.08, −0.49)", "conduction_bottom_at": "zone-boundary point k = (1, 0, 0)", "least_direct_gap_eV": 1.5, "least_direct_gap_at": "zone-boundary point k = (0, 0, 0.5)", "band_gap_with_spin_orbit_eV": 1.12, "least_direct_gap_with_spin_orbit_eV": 1.44}, "structure": {"cell": {"a": 17.015, "b": 4.255, "c": 12.295, "beta": 126}, "sites": [["Cs", "4i", 0.2342, 0, 0.1983], ["Tl", "4i", 0.0999, 0, 0.4633], ["Sn", "4i", 0.4642, 0, 0.1175], ["Se", "4i", 0.1046, 0, 0.818], ["Se", "4i", 0.3573, 0, 0.6638]], "relaxed_in": "r²SCAN+rVV10", "starting_structure": "a calculated one from the Alexandria database"}, "ground_state": {"method": "r²SCAN+rVV10", "program": "dft", "energy_above_hull_meV_per_atom": 51, "band_gap_eV": 0.85, "band_gap_with_spin_orbit_eV": 0.81, "magnetic_order": "none"}, "notes_on_the_results": {"notes": ["The remaining notes are on the crystal's structure and ground state.", "The crystal's strongest bonds, judged by their lengths, formed layers before its relaxation, and now form a three-dimensional network."]}, "run_times": {"this_property": ["HSE06 single point with band energies, 2 runs (10 atoms): 17 s (16 k-points, bands at 2 k-points) and 19 s (48 k-points, bands at 6 k-points) on 16 vCPUs.", "HSE06+SOC single point with band energies (10 atoms, 16 k-points, bands at 2 k-points): 46 s on 32 vCPUs (AMD EPYC).", "Together these used 34 vCPU-minutes."]}}